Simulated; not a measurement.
{"formula": "CoNi2", "space_group": "P2_1/m", "property": "magnetic moments under pressure", "method": {"name": "r²SCAN, from cells of slightly less and more volume with the shape and atoms relaxed, at 0 K", "program": "dft", "known_error": "In our tests of r²SCAN on three strongly magnetic metals, the net moment's fall with pressure was within 12% of the measured one in two of them, but three times too small in YFe₂, and in 29 crystals whose d ln m/d ln V was 1 or more, another meta-GGA found no magnetic order in half, and typically differed by a factor of two in the rest."}, "notes": ["The remaining notes are on the crystal's structure and ground state.", "r²SCAN puts the magnetic metals Cr, Fe and Co too low in energy beside many of their compounds, so one that has been made can seem unstable, most of all where that element is among its competing phases.", "r²SCAN can give a metal moments that are too large, or that the real one lacks, and can choose the wrong order."], "structure": {"cell": {"a": 4.289, "b": 2.454, "c": 6.194, "beta": 103.31}, "sites": [["Co", "2e", 0.0304, 0.25, 0.3353], ["Ni", "2e", 0.2486, 0.25, 0.9985], ["Ni", "2e", 0.472, 0.25, 0.6665]], "relaxed_in": "r²SCAN", "starting_structure": "a calculated one from the Alexandria database"}, "values": {"log_moment_slope_with_log_volume": 0.67, "hydrostatic_bulk_modulus_GPa": 219}, "ground_state": {"method": "r²SCAN", "program": "dft", "energy_above_hull_meV_per_atom": 33, "magnetic_order": "ferromagnetic"}, "notes_on_the_results": {"notes": ["With 2% less and more volume (steps of 0.02 in ln V), and the shape and atoms relaxed, in the same magnetic order, the pressure changes by +4.61 and −4.17 GPa, which is a bulk modulus of 219 GPa. Each 1% of volume changes a by 0.33%, b by 0.33% and c by 0.33%, and the angles too.", "The integral of the spin density's size, which is 1.31 μB per atom, changes by −1.32% when squeezed and by +1.36% when stretched, so d ln m/d ln V is 0.67. The net moment changes by −0.039 and +0.042 μB per formula unit.", "The remaining notes are on the crystal's structure and ground state.", "Another structure of this formula, one from Alexandria in space group Immm, lies 28 meV per atom below the crystal."]}, "run_times": {"this_property": ["r²SCAN relaxation in a fixed cell, 7 runs (6 atoms, 1,344 k-points, spin-polarised): from 15 s (2 steps) to 20 s (4 steps) on 16 vCPUs (AMD EPYC), summing to 2.0 min."]}}